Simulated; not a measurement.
{"formula": "ZnS", "space_group": "P3m1", "property": "spin–orbit splittings at the band edges", "method": {"name": "r²SCAN with spin–orbit coupling", "program": "dft", "known_error": "In our tests on 11 semiconductors with no atom heavier than tellurium, r²SCAN's split-off energies were typically 5% under the measured ones (in Carrier and Wei, arXiv:cond-mat/0403409), while its gaps are usually too narrow, and its spin splittings have had only one test against measurement (Sakano et al., arXiv:1205.3005)."}, "notes": ["The bands, and so the gap, were made self-consistent with spin–orbit coupling, with no atom moved.", "The remaining notes are on the crystal's structure and ground state.", "The gap in r²SCAN is typically 20 to 30% too narrow, by our tests."], "structure": {"cell": {"a": 3.809, "c": 43.622}, "sites": [["Zn", "1a", 0, 0, 0], ["Zn", "1a", 0, 0, 0.143], ["Zn", "1a", 0, 0, 0.2861], ["Zn", "1a", 0, 0, 0.5003], ["Zn", "1a", 0, 0, 0.7144], ["Zn", "1b", "1/3", "2/3", 0.0714], ["Zn", "1b", "1/3", "2/3", 0.2145], ["Zn", "1b", "1/3", "2/3", 0.3575], ["Zn", "1b", "1/3", "2/3", 0.6431], ["Zn", "1b", "1/3", "2/3", 0.8572], ["Zn", "1c", "2/3", "1/3", 0.4289], ["Zn", "1c", "2/3", "1/3", 0.5718], ["Zn", "1c", "2/3", "1/3", 0.7858], ["Zn", "1c", "2/3", "1/3", 0.9287], ["S", "1a", 0, 0, 0.0535], ["S", "1a", 0, 0, 0.1966], ["S", "1a", 0, 0, 0.3397], ["S", "1a", 0, 0, 0.5539], ["S", "1a", 0, 0, 0.7679], ["S", "1b", "1/3", "2/3", 0.125], ["S", "1b", "1/3", "2/3", 0.2681], ["S", "1b", "1/3", "2/3", 0.411], ["S", "1b", "1/3", "2/3", 0.6966], ["S", "1b", "1/3", "2/3", 0.9108], ["S", "1c", "2/3", "1/3", 0.4823], ["S", "1c", "2/3", "1/3", 0.6253], ["S", "1c", "2/3", "1/3", 0.8393], ["S", "1c", "2/3", "1/3", 0.9822]], "relaxed_in": "r²SCAN", "starting_structure": "a calculated one from the Materials Project"}, "values": {"r²SCAN_gap_without_the_coupling_eV": 2.73, "r²SCAN_gap_with_the_coupling_eV": 2.71, "valence_top_at": "Γ", "conduction_bottom_at": "Γ", "valence_spin_splitting_meV": 0, "valence_spin_splitting_coefficient_α_eV_Å": "under 0.05", "conduction_spin_splitting_meV": 0, "conduction_spin_splitting_coefficient_α_eV_Å": "under 0.05"}, "measured": ["Measured on ZnS (phase not stated): band gap 3.7 eV (bulk).", "Measured on ZnS (phase not stated): band gap 3.68 eV (bulk, approximate value).", "Measured on ZnS (β, F-43m): band gap 3.54 eV (300 K)."], "ground_state": {"method": "r²SCAN", "program": "dft", "energy_above_hull_meV_per_atom": 0, "magnetic_order": "none"}, "notes_on_the_results": {"notes": ["Without the coupling, neither edge is a threefold level that lies clear of the other bands, so no split-off energy is given.", "Spins at the valence edge: the band's two branches lie within 1 meV of each other. Near Γ they have no splitting that is linear in k, or one with a coefficient under 0.05 eV Å.", "Spins at the conduction edge: the band's two branches lie within 1 meV of each other. Near Γ they have no splitting that is linear in k, or one with a coefficient under 0.05 eV Å."]}, "run_times": {"this_property": ["r²SCAN+SOC single point with band energies (28 atoms, 36 k-points, with a search for the band edges over many further k-points): 88 s on 16 vCPUs (AMD EPYC)."]}}